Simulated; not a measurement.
{"subject": "A step of wet etching: the Si–Si bond of SiH₂–SiH₂ in the ring SiH₂(SiH₂)₃, attacked in water by water, with 3 further water molecules", "context": "The cluster is a free molecule that stands for one site of amorphous silicon, with no lattice to hold it. The etchant is met in rinses and every aqueous bath. Clusters and etchants are crossed systematically, so this needn't be a workable etch, and one step's rate isn't a film's etch rate.", "cluster_smiles": "[SiH2]1[SiH2][SiH2:2][SiH2:1]1", "etchant_smiles": "[OH2:3]", "numbered_atoms": "1 is the centre, 2 leaves it, and 3 or an atom like it attacks. Protons on N, O, S and halogens are free to move, so the names are of the starting forms.", "total_charge": 0, "method": {"search": "A learned potential (OrbMol-v2), with a correction for the solvent that we fitted to DFT, searched at random for the complexes, intermediates and saddles, with protons passing directly or by way of the other molecules. It kept only paths on which the named etchant breaks the named bond, though a water may bind the centre too, and which leave the cluster's other bonds whole. So an attack by another of the molecules, on another bond or on a capping group may be faster. Most of that search ran on a quicker network that we taught to copy the potential, which then refined the lowest. All structures are closed shells, so no path by way of radicals, or of the solid's own electrons and holes, was searched.", "structures_and_vibrations": "B3LYP-D4 in PySCF, in a C-PCM continuum of water with SMD's radii (but at least 2 Å for metals), then converged the lowest candidates, followed each saddle downhill to both its ends by relaxations in short steps, and gave the vibrations, by differences of its forces. Its basis is def2-SVP on H to F, and def2-TZVP on heavier atoms without the main groups' f functions, with diffuse functions on N, chalcogens and halogens. Every structure, vibration and energy here is from DFT or beyond. ", "energies": "Final energies are single points by PySCF, in the def2-TZVPD basis with density fitting, in SMD's continuum of water at 25 °C, with SMD18's radii for Br and I and at least 2 Å for each metal. Elements past Kr have def2's scalar-relativistic core potentials, and there is no other relativity, no spin–orbit coupling and no counterpoise correction. The second continuum is C-PCM, with 1.2 times the van der Waals radii (1.32 Å for H, and at least 2.4 Å for metals) and no surface tensions. The values in a vacuum are on the same structures. There most ions with two or more negative charges don't bind their last electrons, which only the basis holds in. CCSD(T) is a composite estimate of its basis limit in a vacuum, with ωB97M-V's solvation energy added: Hartree–Fock in quadruple zeta, MP2's correlation extrapolated from triple and quadruple zeta (both by PySCF), and Psi4's DLPNO-CCSD(T) less its local MP2 in triple zeta, with its normal cut-offs, but for a tight one on pairs and looser ones on triples. The bases are jun-cc-pV(n+d)Z for H, B to F and Al to Cl, cc-pwCVnZ for the d block, and aug-cc-pwCVnZ less its highest diffuse shell for the heavier p block, with core potentials from Cu on. The d block's outer cores and the heavier p block's d shells are correlated, and other cores are frozen. On 14 small reactions of ours, the local approximation was 0.014 eV (0.6% of their mean size) from canonical CCSD(T) on average, and at most 0.04 eV (3%), and bound every complex a little too weakly.", "charges_and_bond_orders": "Charges, Wiberg's bond orders (both in intrinsic atomic orbitals) and frontier levels are ωB97M-V's in SMD. Atoms are numbered by their lines in that point's own structure, and angles are in degrees.", "free_energies": "A free energy adds to each method's energy the zero-point and thermal terms of a rigid rotor and harmonic oscillator, with Grimme's free-rotor entropy for soft modes, at 1 mol/L. Each state is the lowest arrangement that was found for it, with no symmetry number or entropy of conformers, so values are for one bond. Changes of conformer and of hydrogen bonds, the moves of protons away from an intermediate's centre or within the reactants' and products' complexes, and a metal's uptake of water are all taken to be fast.", "barriers_and_rates": "The barrier is the largest rise in free energy along the path, from the separate reactants, their complex, or any intermediate that is reached before that rise's top. B3LYP-D4, with estimated thermal terms, judges which minima off the path are so reached. But where such a minimum seemed deep enough to raise the barrier, and its way in lay within about 30 kJ/mol of that top, ωB97M-V at 25 °C settles it for all methods. Every method's barrier is along the path that is lowest by ωB97M-V, which needn't be its own lowest. Rates are Eyring's, with no tunnelling or recrossing. The continuum is that of pure water at 25 °C at every temperature, which is a rough stand-in for a hot or concentrated bath, and its own entropy is counted in the energy. Bringing molecules together costs a gas's entropy here, so a barrier from the separate reactants probably grows too fast with temperature, by roughly 15 kJ/mol in 100 K, and these rates give no reliable activation energy."}, "known_errors": "These calculations missed their check against measurements, in every method. On 31 measured rates of molecules in water, ωB97M-V's barriers are 13 kJ/mol (17%) off on average, which is over a hundredfold in rate. It orders 49 of 53 clearly different pairs of molecules' rates rightly, but its differences are about as far off as the measured ones are large. Against 19 etch rates of Si, Ge and their compounds, each taken as one site's barrier, it's 27 kJ/mol (30%) off, and orders only 16 of 21 clear pairs rightly, so it doesn't predict selectivities. Its 22 activation energies are 30 kJ/mol (51%) too low on average. No molecule tested an oxidation, fluoride's attack on Si, or any bond of Si or Ge but Si–O, and nothing tested HfO₂, ZrO₂, a low-k film or any III–V compound but AlN. For Si–Si and Si–H bonds, ωB97M-V's barriers are 4 kJ/mol (5%) off on average against five etch rates of silicon, in baths with no oxidant. In our own tests, three new searches in place of the one, with an earlier and less thorough way of following them up, moved 102 barriers by 4 kJ/mol (6%) on average, 13 of them by over 10, and by at most 26. Converging and vibrating the structures again in a triple-zeta basis on every atom moved 21 smaller cases' barriers by 1.2 kJ/mol (1.4%) on average, and by at most 4. The forces leave out the grid's response. Adding it, on a finer grid, moved 34 structures' free energies by 0.3 kJ/mol on average (0.4% of a typical barrier), and by at most 3.", "separate_reactants": {"about": "The zero of every level is the cluster alone at 1 mol/L, and the etchant together with its waters at 13.8 mol/L, which is pure water's 55.3 shared among such clusters, each in the continuum.", "cluster": {"centre": "Si4", "centre's_charge": 0.22, "centre's_neighbours": [{"atoms": "Si4–Si3", "group": "SiH₂(Si), which leaves", "length_ang": 2.366, "bond_order": 1.0, "charge": 0.22}, {"atoms": "Si4–Si1", "group": "SiH₂(Si)", "length_ang": 2.366, "bond_order": 1.0, "charge": 0.22, "angle_from_the_leaving_atom": 88}, {"atoms": "Si4–H11", "group": "H", "length_ang": 1.489, "bond_order": 0.96, "charge": -0.11, "angle_from_the_leaving_atom": 110}, {"atoms": "Si4–H12", "group": "H", "length_ang": 1.487, "bond_order": 0.96, "charge": -0.1, "angle_from_the_leaving_atom": 119}], "highest_filled_eV": -9.151, "lowest_empty_eV": 0.766}, "etchant_with_its_waters": {"molecules": "4 H₂O", "highest_filled_eV": -11.552}}, "mechanism": "direct: no adduct of the new group was found to lie on the path", "lowest_path_found": [{"point": "the reactants' complex", "molecules": "Si₄H₈ + 4 H₂O", "free_energy_at_25_C_kJ_per_mol": {"ωB97M-V": 20.6, "PBE0-D3(BJ)": 24.1, "r²SCAN-D4": 23.0, "LC-ωPBE-D3(BJ)": 20.9, "CCSD(T)": 25.0, "ωB97M-V in C-PCM": 22.5}, "energy_without_thermal_terms_by_ωB97M-V_kJ_per_mol": -22.8, "centre": "Si4", "centre's_charge": 0.22, "centre's_neighbours": [{"atoms": "Si4–Si3", "group": "SiH₂(Si), which leaves", "length_ang": 2.372, "bond_order": 0.99, "charge": 0.22}, {"atoms": "Si4–Si1", "group": "SiH₂(Si)", "length_ang": 2.37, "bond_order": 0.99, "charge": 0.22, "angle_from_the_leaving_atom": 90}, {"atoms": "Si4–H15", "group": "H", "length_ang": 1.492, "bond_order": 0.95, "charge": -0.12, "angle_from_the_leaving_atom": 112}, {"atoms": "Si4–H16", "group": "H", "length_ang": 1.486, "bond_order": 0.96, "charge": -0.11, "angle_from_the_leaving_atom": 117}]}, {"point": "saddle 1", "what": "Between the two ends of its descents, Si4–O5 forms, Si4–Si3 breaks and H17 moves from O5 to O6.", "unstable_mode_per_cm": "42i", "that_mode_mostly_changes": ["Si3–Si4", "O6–H17"], "free_energy_at_25_C_kJ_per_mol": {"ωB97M-V": 89.1, "PBE0-D3(BJ)": 93.7, "r²SCAN-D4": 89.1, "LC-ωPBE-D3(BJ)": 105.7, "CCSD(T)": 103.4, "ωB97M-V in C-PCM": 99.8}, "energy_without_thermal_terms_by_ωB97M-V_kJ_per_mol": 52.5, "centre": "Si4", "centre's_charge": 0.77, "centre's_neighbours": [{"atoms": "Si4–Si3", "group": "SiH₂(Si), which leaves", "length_ang": 3.582, "bond_order": 0.11, "charge": -0.37}, {"atoms": "Si4–Si1", "group": "SiH₂(Si)", "length_ang": 2.351, "bond_order": 0.98, "charge": 0.17, "angle_from_the_leaving_atom": 70}, {"atoms": "Si4–O5", "group": "OH₂", "length_ang": 1.757, "bond_order": 0.58, "charge": -0.74, "hydrogen_bonds_accepted": 0, "angle_from_the_leaving_atom": 174}, {"atoms": "Si4–H15", "group": "H", "length_ang": 1.477, "bond_order": 0.95, "charge": -0.13, "angle_from_the_leaving_atom": 76}, {"atoms": "Si4–H16", "group": "H", "length_ang": 1.479, "bond_order": 0.94, "charge": -0.14, "angle_from_the_leaving_atom": 83}], "other_changing_bonds": [{"atoms": "O5–H17", "length_ang": 1.096, "bond_order": 0.54}, {"atoms": "O6–H17", "length_ang": 1.361, "bond_order": 0.29}]}, {"point": "intermediate 1", "what": "an intermediate with the bond broken and a new group on the centre", "molecules": "Si₄H₉O⁻ + H₃O⁺ + 2 H₂O", "free_energy_at_25_C_kJ_per_mol": {"ωB97M-V": 60.6, "PBE0-D3(BJ)": 56.5, "r²SCAN-D4": 51.4, "LC-ωPBE-D3(BJ)": 69.7, "CCSD(T)": 71.1, "ωB97M-V in C-PCM": 68.6}, "energy_without_thermal_terms_by_ωB97M-V_kJ_per_mol": 22.7, "centre": "Si4", "centre's_charge": 0.84, "centre's_neighbours": [{"atoms": "Si4–Si3", "group": "SiH₂(Si), which leaves", "length_ang": 4.183, "bond_order": 0, "charge": -0.33}, {"atoms": "Si4–Si1", "group": "SiH₂(Si)", "length_ang": 2.35, "bond_order": 0.98, "charge": 0.16, "angle_from_the_leaving_atom": 64}, {"atoms": "Si4–O6", "group": "OH", "length_ang": 1.685, "bond_order": 0.71, "charge": -0.86, "hydrogen_bonds_accepted": 1, "angle_from_the_leaving_atom": 49}, {"atoms": "Si4–H15", "group": "H", "length_ang": 1.49, "bond_order": 0.91, "charge": -0.18, "angle_from_the_leaving_atom": 108}, {"atoms": "Si4–H16", "group": "H", "length_ang": 1.485, "bond_order": 0.93, "charge": -0.15, "angle_from_the_leaving_atom": 142}]}, {"point": "saddle 2", "what": "Between the two ends of its descents, H20 moves from O7 to O6 and H23 moves from O6 to Si3.", "unstable_mode_per_cm": "515i", "that_mode_mostly_changes": ["O6–H20", "O7–H20"], "free_energy_at_25_C_kJ_per_mol": {"ωB97M-V": 61.6, "PBE0-D3(BJ)": 54.8, "r²SCAN-D4": 46.9, "LC-ωPBE-D3(BJ)": 67.7, "CCSD(T)": 76.7, "ωB97M-V in C-PCM": 71.2}, "energy_without_thermal_terms_by_ωB97M-V_kJ_per_mol": 25.3, "centre": "Si4", "centre's_charge": 0.85, "centre's_neighbours": [{"atoms": "Si4–Si3", "group": "SiH₂(Si), which leaves", "length_ang": 4.933, "bond_order": 0, "charge": -0.32}, {"atoms": "Si4–Si1", "group": "SiH₂(Si)", "length_ang": 2.349, "bond_order": 0.97, "charge": 0.14, "angle_from_the_leaving_atom": 50}, {"atoms": "Si4–O8", "group": "OH", "length_ang": 1.676, "bond_order": 0.72, "charge": -0.88, "hydrogen_bonds_accepted": 1, "angle_from_the_leaving_atom": 64}, {"atoms": "Si4–H15", "group": "H", "length_ang": 1.49, "bond_order": 0.91, "charge": -0.17, "angle_from_the_leaving_atom": 143}, {"atoms": "Si4–H16", "group": "H", "length_ang": 1.486, "bond_order": 0.93, "charge": -0.16, "angle_from_the_leaving_atom": 110}], "other_changing_bonds": [{"atoms": "Si3–H23", "length_ang": 2.248, "bond_order": 0.2}, {"atoms": "O6–H20", "length_ang": 1.226, "bond_order": 0.4}, {"atoms": "O6–H23", "length_ang": 1.028, "bond_order": 0.67}, {"atoms": "O7–H20", "length_ang": 1.193, "bond_order": 0.43}]}, {"point": "the products' complex", "molecules": "Si₄H₁₀O + 3 H₂O", "free_energy_at_25_C_kJ_per_mol": {"ωB97M-V": -93.3, "PBE0-D3(BJ)": -78.7, "r²SCAN-D4": -89.6, "LC-ωPBE-D3(BJ)": -90.0, "CCSD(T)": -87.0, "ωB97M-V in C-PCM": -90.6}, "energy_without_thermal_terms_by_ωB97M-V_kJ_per_mol": -132.5, "centre": "Si4", "centre's_charge": 0.87, "centre's_neighbours": [{"atoms": "Si4–Si3", "group": "SiH₃(Si), which leaves", "length_ang": 4.416, "bond_order": 0, "charge": 0.4}, {"atoms": "Si4–Si1", "group": "SiH₂(Si)", "length_ang": 2.351, "bond_order": 0.96, "charge": 0.15}, {"atoms": "Si4–O7", "group": "OH", "length_ang": 1.663, "bond_order": 0.75, "charge": -0.9, "hydrogen_bonds_accepted": 1}, {"atoms": "Si4–H15", "group": "H", "length_ang": 1.485, "bond_order": 0.93, "charge": -0.16}, {"atoms": "Si4–H16", "group": "H", "length_ang": 1.489, "bond_order": 0.91, "charge": -0.17}], "imaginary_modes_counted_as_real_per_cm": ["4i"]}], "barrier": {"at_25_C_kJ_per_mol": {"ωB97M-V": 89.1, "PBE0-D3(BJ)": 93.7, "r²SCAN-D4": 89.1, "LC-ωPBE-D3(BJ)": 105.7, "CCSD(T)": 103.4, "ωB97M-V in C-PCM": 99.8}, "range_over_the_methods_kJ_per_mol": 16.6, "that_range_as_percent_of_ωB97M-V's_barrier": 19, "by_ωB97M-V_it_runs": "from the separate reactants to saddle 1", "its_parts_by_ωB97M-V_kJ_per_mol": {"energy_in_a_vacuum": 173.7, "the_continuum": -121.3, "zero_point_energy": -1.9, "thermal_enthalpy": 0.8, "minus_T_times_entropy": 37.8}, "the_same_rise_by_the_structures'_B3LYP-D4_kJ_per_mol": 98.7}, "rates": [{"celsius": 25, "barrier_by_ωB97M-V_kJ_per_mol": 89.1, "log10_of_the_rate_per_second_in_pure_water": {"ωB97M-V": -2.8, "PBE0-D3(BJ)": -3.6, "r²SCAN-D4": -2.8, "LC-ωPBE-D3(BJ)": -5.7, "CCSD(T)": -5.3, "ωB97M-V in C-PCM": -4.7}}, {"celsius": 80, "barrier_by_ωB97M-V_kJ_per_mol": 97.0, "log10_of_the_rate_per_second_in_pure_water": {"ωB97M-V": -1.5, "PBE0-D3(BJ)": -2.2, "r²SCAN-D4": -1.5, "LC-ωPBE-D3(BJ)": -3.9, "CCSD(T)": -3.6, "ωB97M-V in C-PCM": -3.1}}, {"celsius": 160, "barrier_by_ωB97M-V_kJ_per_mol": 108.5, "log10_of_the_rate_per_second_in_pure_water": {"ωB97M-V": -0.1, "PBE0-D3(BJ)": -0.7, "r²SCAN-D4": -0.1, "LC-ωPBE-D3(BJ)": -2.1, "CCSD(T)": -1.9, "ωB97M-V in C-PCM": -1.4}}], "net_reaction": {"about": "That bond's reaction with the neutral reagent, between separate molecules in the continuum with no explicit water, each at 1 mol/L but for water, which is pure. Against eight measured equilibria, ωB97M-V's net reactions are 28 kJ/mol (109%) too favourable for the four in which HF replaces a borate's OH, and 6 (47%) off on average for the rest.", "smiles": "O + [SiH2]1[SiH2][SiH2][SiH2]1 >> O[SiH2][SiH2][SiH2][SiH3]", "free_energy_at_25_C_kJ_per_mol": {"ωB97M-V": -95.0, "PBE0-D3(BJ)": -78.5, "r²SCAN-D4": -90.6, "LC-ωPBE-D3(BJ)": -89.0, "CCSD(T)": -89.4, "ωB97M-V in C-PCM": -96.9}, "energy_without_thermal_terms_by_ωB97M-V_kJ_per_mol": -118.6}, "other_saddles_or_held_points": {"about": "These are the structures' own B3LYP-D4 energies, with no thermal terms, above the reactants' complex. None is on the paths above.", "list": [{"between": ["intermediate 1", "an intermediate with the bond broken and a new group on the centre"], "is_a_saddle": true, "energy_kJ_per_mol": 71.3, "changing_bonds_ang": ["O–H 1.25", "O–H 1.17"]}]}, "starts_in_the_search": 8194, "series": ["SiH₂ in a ring of SiH₂, in which what changes is the ring's size", "SiH₂–SiH₂ in the ring SiH₂(SiH₂)₃ with each etchant"], "structures_ang": {"the separate cluster": ["Si 0.739 1.471 -0.174", "Si 0.444 -0.444 -1.532", "Si -1.126 -1.212 0.062", "Si -0.057 0.184 1.644", "H -0.252 2.521 -0.538", "H 2.087 2.092 -0.084", "H 0.014 -0.269 -2.944", "H 1.668 -1.291 -1.502", "H -1.225 -2.670 0.334", "H -2.483 -0.688 -0.255", "H 1.068 -0.540 2.298", "H -0.877 0.846 2.693"], "the reactants' complex": ["Si 2.894 -1.020 -0.331", "Si 1.758 0.436 -1.818", "Si 0.940 1.685 0.024", "Si 2.140 0.274 1.506", "O -2.219 -0.439 -1.757", "O -1.867 -0.476 2.111", "O -3.552 0.761 0.323", "O -0.294 -1.252 0.010", "H 4.375 -1.009 -0.504", "H 2.455 -2.441 -0.350", "H 2.694 1.222 -2.673", "H 0.746 -0.180 -2.715", "H 1.429 3.094 0.038", "H -0.535 1.723 0.194", "H 3.252 0.989 2.198", "H 1.354 -0.438 2.546", "H -1.808 0.165 -2.394", "H -1.470 -0.773 -1.203", "H -2.532 -0.010 1.544", "H -2.364 -1.179 2.557", "H -3.396 1.717 0.308", "H -3.110 0.414 -0.492", "H -0.809 -1.067 0.835", "H -0.081 -2.196 0.043"], "saddle 1": ["Si -0.336 1.476 0.909", "Si 0.707 2.824 2.519", "Si 1.460 1.113 3.964", "Si 1.041 -0.424 0.755", "O 0.668 -1.244 -0.753", "O -1.040 -2.991 -0.974", "O 0.090 0.101 -2.894", "O -1.991 -1.812 -3.167", "H -1.678 0.984 1.335", "H -0.493 2.003 -0.480", "H 1.832 3.473 1.771", "H -0.203 3.963 2.881", "H 0.080 0.803 4.541", "H 1.967 1.948 5.138", "H 0.784 -1.518 1.715", "H 2.487 -0.140 0.632", "H -0.083 -2.042 -0.786", "H 0.524 -0.688 -1.592", "H -1.302 -1.115 -3.224", "H -1.499 -2.651 -1.797", "H 0.782 0.197 -3.570", "H -0.186 1.006 -2.673", "H -1.912 -2.317 -3.991", "H -1.698 -2.950 -0.260"], "intermediate 1": ["Si 1.290 1.618 -2.583", "Si 0.572 -0.567 -3.075", "Si -1.457 -0.894 -1.903", "Si 1.276 1.802 -0.241", "O -2.262 -1.502 1.386", "O -0.181 1.200 0.355", "O 1.118 -0.654 3.936", "O -0.912 0.263 2.630", "H 0.346 2.633 -3.135", "H 2.655 1.970 -3.070", "H 1.657 -1.443 -2.527", "H 0.636 -0.761 -4.560", "H -1.799 -2.296 -2.373", "H -2.371 -0.105 -2.822", "H 2.400 1.024 0.351", "H 1.373 3.189 0.281", "H -1.973 -2.419 1.522", "H -1.997 -1.283 0.449", "H -0.542 0.735 1.805", "H -0.636 0.491 -0.190", "H 1.497 -1.456 3.540", "H 0.899 -0.905 4.849", "H -0.123 -0.130 3.147", "H -1.465 -0.511 2.226"], "saddle 2": ["Si 1.180 1.310 -1.943", "Si 1.657 -0.975 -1.631", "Si -0.325 -2.176 -1.173", "Si 0.870 2.440 0.093", "O -2.292 0.428 -0.118", "O -1.105 -1.988 1.994", "O 0.203 -0.131 2.825", "O -0.286 1.700 1.054", "H -0.050 1.488 -2.769", "H 2.275 2.039 -2.652", "H 2.477 -1.389 -2.818", "H 2.620 -1.016 -0.485", "H 0.182 -3.594 -1.358", "H -0.992 -1.987 -2.523", "H 0.484 3.863 -0.121", "H 2.116 2.430 0.903", "H -1.857 -0.436 -0.312", "H -2.534 0.785 -0.988", "H -2.054 -1.821 2.129", "H -0.464 -1.042 2.440", "H -0.109 0.155 3.700", "H 0.046 0.639 2.184", "H -0.967 -2.011 0.975", "H -1.077 1.290 0.595"], "the products' complex": ["Si 1.432 -1.399 1.268", "Si 0.295 -1.943 -0.713", "Si -1.984 -2.279 -0.262", "Si 0.362 0.386 2.363", "O 2.026 2.141 -0.531", "O -1.783 1.959 -0.561", "O 0.200 1.693 1.348", "O 0.149 1.979 -2.516", "H 2.850 -1.046 0.972", "H 1.433 -2.586 2.168", "H 0.871 -3.177 -1.318", "H 0.442 -0.839 -1.699", "H -2.597 -1.007 0.205", "H -2.716 -2.736 -1.473", "H -1.013 -0.006 2.763", "H 1.106 0.771 3.594", "H 1.435 2.052 -1.322", "H 2.666 1.417 -0.605", "H -1.163 1.829 0.195", "H -2.153 -3.300 0.806", "H -0.616 1.924 -1.891", "H -2.366 1.185 -0.545", "H 0.185 1.108 -2.941", "H 0.939 1.873 0.696"]}, "run_times": ["search by a learned potential (OrbMol-v2) plus a model of solvation (24 atoms): 537 s on 32 vCPUs (AMD EPYC).", "convergence of saddles, with the descents to their ends, by B3LYP-D4 in C-PCM water, in PySCF, 4 runs (24 atoms): 463 to 1,572 s each on 8 vCPUs (AMD EPYC, Intel Xeon).", "relaxation of the lowest candidates by B3LYP-D4 in C-PCM water, in PySCF, 3 runs (24 atoms): 235 to 692 s each on 8 vCPUs (AMD EPYC, Intel Xeon).", "vibrations by B3LYP-D4 in C-PCM water, in PySCF, 6 runs (15 to 24 atoms): 133 to 651 s each on 16 vCPUs (AMD EPYC, Intel Xeon).", "search by a learned potential (OrbMol-v2) plus a model of solvation, 3 runs (12 to 15 atoms): 18 to 287 s each on 16 vCPUs (AMD EPYC).", "relaxation of the lowest candidates by B3LYP-D4 in C-PCM water, in PySCF, 4 runs (3 to 15 atoms): 17 to 217 s each on 4 vCPUs (AMD EPYC).", "vibrations by B3LYP-D4 in C-PCM water, in PySCF, 3 runs (3 to 12 atoms): 7 to 235 s each on 4 vCPUs (AMD EPYC, Intel Xeon).", "search by a learned potential (OrbMol-v2) plus a model of solvation (3 atoms): 10 s on 4 vCPUs (AMD EPYC).", "def2-TZVPD single points in PySCF, in four functionals in SMD water, and in ωB97M-V also in C-PCM and a vacuum, 9 runs (3 to 24 atoms): 18 to 749 s each on 4 vCPUs (AMD EPYC, Intel Xeon)."]}